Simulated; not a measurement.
{"reaction": "[WOCl(OH)₂(H₂O)₂] ⇌ [WOCl(OH)₃(H₂O)]⁻ + H⁺", "what": "Loss of a proton from W(V) with 1 × chloride, at a net charge of 0", "ligand": {"name": "chloride", "as_a_neutral_molecule": "HCl", "SMILES_without_its_movable_protons,_and_with_its_donors_numbered": "[Cl-:1]"}, "about": "An equilibrium in water at 25 °C and infinite dilution, of the sort that decides what wet etches, cleans and polishes dissolve and keep in solution. A complex here has one central atom, and is given in its lowest form found, with whatever number of bound waters that has. Ions and ligands are crossed to fill series, so many of these species would really precipitate, polymerise or react further, or form too slowly to be seen, and none of that is considered.", "series": ["Loss of a proton from M(V) with 1 × chloride, at a net charge of 0", "Loss of a proton from W(V) with 1 × L, at a net charge of 0", "Loss of a proton from W(V) with n × chloride, at a net charge of 0", "Loss of a proton from W(V) with 1 × chloride, at a net charge of q"], "method": {"solvent": "There are two models of the water, both inside a continuum. The fuller one gives each solute 12 explicit outer waters, beyond any that are bound to its centre. The other has no outer waters. The continuum has no hydrogen bonds, and hydrates small or highly charged ions too weakly, so without outer waters a reaction that neutralises charge is often too favourable by many powers of ten.", "structures": "The learned potential OrbMol-v2, with a cheap continuum and corrections from DFT, searched the number of bound waters, the donors, the protons' places, the shape and the conformation. The lowest forms were then relaxed in B3LYP-D4 by PySCF, in C-PCM water with SMD's radii, with def2-SVP on H to F, def2-TZVP on heavier atoms (less the main groups' f functions), and diffuse functions on N, chalcogens and halogens. They were ranked by their free energy in ωB97M-V, the main method, less 8 kJ/mol for each bound water, which is our estimate of its gain from outer waters. The lowest was given outer waters, as were any close second and any likely form with one or two more bound waters, which may last only among outer ones. The lowest of those was then taken, by that method and the potential's vibrations, or by DFT's own where those were in doubt. It's used in every method. The model with no outer waters uses the form from which that cluster was begun, which needn't be its own lowest. Except under its clusters, a species is described below as it is with no outer waters.", "outer_waters": "The learned potential searched about 250 arrangements of the outer waters on that form, and B3LYP-D4 relaxed the whole of the likeliest cluster in which the solute keeps its protons and ligands. Its vibrations are from one-sided differences of DFT's forces, less the potential's estimate of their anharmonic error. A solute X has the chemical potential of X(H₂O)₁₂, less that of (H₂O)₁₂ at a twelfth of the liquid's concentration. One minimum so stands for the liquid's many arrangements. Bound waters may come off as it relaxes, which leaves more than 12 outer ones, and those further ones are subtracted at water's own chemical potential. The solute's conformation isn't searched again among the waters, so it may keep an inner hydrogen bond that they would really open. A free ligand, or an ion with only water's ligands, usually has the mean of two or three independent searches. Any CCSD(T) value with outer waters is ωB97M-V's, plus what CCSD(T) changes in the reaction without them, in which each proton is for this counted as H₃O⁺ less H₂O. There is none if a species has another form among the waters.", "free_energies": "All methods share the terms for nuclear motion: a rigid rotor with B3LYP-D4's unscaled harmonic vibrations, from differences of its forces, with Grimme's free-rotor entropy for modes under about 100 cm⁻¹. Small imaginary wavenumbers, which waters' nearly free turns often give, count as real. The terms include the spin's multiplicity and the symmetry number, which for a complex and its clusters is that of its donors on the nearest ideal polyhedron, halved if it's chiral and its ligand isn't. A linear complex has the whole molecule's, if that is larger. Other forms, conformers and orbital degeneracy aren't counted. Solutes are at 1 mol/L, and water is the pure liquid.", "stand_ins": "So it searched again, with a closed-shell element standing in for the centre, for the outer waters of [WOCl(OH)₂(H₂O)₂], and for the forms and outer waters of [WOCl(OH)₃(H₂O)]⁻. DFT relaxed both results with the real element, and the second was taken if it was clearly lower or a new form.", "energies": "Final energies are single points by PySCF, in the def2-TZVPD basis with density fitting, in SMD's continuum of water at 25 °C, with SMD18's radii for Br and I and at least 2 Å for each metal. Elements past Kr have def2's scalar-relativistic core potentials, and there is no other relativity, no spin–orbit coupling and no counterpoise correction. The second continuum is C-PCM, with 1.2 times the van der Waals radii (1.32 Å for H, and at least 2.4 Å for metals) and no surface tensions. The values in a vacuum are on the same structures. There most ions with two or more negative charges don't bind their last electrons, which only the basis holds in. Open shells are unrestricted. Several fillings of the centre's open shell were tried where its levels lie close.", "water": "With outer waters, a water molecule's chemical potential is the step from (H₂O)₁₂ to (H₂O)₁₃, by the means of about 16 searches of each. Without them, it's that of one molecule in the continuum, at 55.34 mol/L.", "protons": "With outer waters, the proton's chemical potential is calculated, as the step from (H₂O)₁₂ to H⁺(H₂O)₁₂. Without them it isn't calculated: its hydration free energy is −1112.5 kJ/mol, which Tissandier and colleagues derived from measurements (as given by Kelly, Cramer and Truhlar, J. Phys. Chem. B 111, 408).", "properties": "Charges, spins and Wiberg's bond orders are of ωB97M-V's orbitals in SMD, in intrinsic atomic orbitals that are built on the free atoms' Hartree–Fock orbitals. The frontier levels are that calculation's too, where the lowest empty one is often a diffuse state, and the dipole is about the centre of mass.", "tests": "Of 464 species that were searched again with twice the starts, 13 came out over 14 kJ/mol lower with outer waters, which is 2.5 powers of ten in a constant, and 13 as much higher. The largest fall was 25 kJ/mol. Of 925 searches of outer waters on ions that had several, 1 ended over 25 kJ/mol above their middle one, or the lower of two. Such a stray is left out, but wouldn't be noticed in a complex with a ligand, which nearly always has only one. In 189 reactions with no outer waters, ωB97M-V/def2-QZVPPD was 2.9 kJ/mol from the main method on average (4.2% of their free energies' mean size). In 189 reactions with no outer waters, ωB97M-V by Psi4 was 0.9 kJ/mol from the main method on average (1.3% of their free energies' mean size).", "runs": "The runs below include those on rival forms, whose warnings needn't apply to the forms that are used."}, "results": [{"model": "with 12 outer waters", "equation": "[WOCl(OH)₂(H₂O)₂] ⇌ [WOCl(OH)₃(H₂O)]⁻ + H⁺", "known_error": "Against 183 pKa values of complexes and oxoacids that were measured, or follow from measured constants, ωB97M-V's values with 12 outer waters were 1.6 powers of ten off on average (26% of their mean size), with a mean error of −0.3. The other methods' average misses were: PBE0-D3(BJ) 2.2, r²SCAN-D4 2.6, CCSD(T) 2.1 (on 81). Between like-charged cases that differ only in the ion or the ligand, the 1548 changes were off by 55% of their measured mean size, and 90% of the 1221 of a power of ten or more had the right sign. Within one oxidation state, the 563 changes were off by 80% of their measured mean size, and 85% of the 362 of a power of ten or more had the right sign. The check of ωB97M-V, whose marks were 2 powers of ten, 50% and 85%, was missed. For the 50 with this case's charges, the mean error was −1.0, with a standard deviation of 2.2. For the 4 with this ligand, the mean error was +0.8. Too few have this ion to give an error for those.", "scatter": "Independent searches of one solute's outer waters scatter by about 6 kJ/mol, which here is a standard deviation of about 1.4 in the value.", "pKa": {"ωB97M-V": 3.7, "PBE0-D3(BJ)": 2.8, "r²SCAN-D4": 2.6}, "agreement": "The 3 methods agree in sign, and span 1.1, or 30% of ωB97M-V's value. They share the structures and the model of the water, whose errors aren't in that spread."}, {"model": "with no outer waters", "equation": "[WOCl(OH)₂(H₂O)₂] ⇌ [WOCl(OH)₃(H₂O)]⁻ + H⁺", "known_error": "Against 184 pKa values of complexes and oxoacids that were measured, or follow from measured constants, ωB97M-V's values with no outer waters were 3.7 powers of ten off on average (61% of their mean size), with a mean error of −1.6. The other methods' average misses were: PBE0-D3(BJ) 3.7, r²SCAN-D4 3.6, LC-ωPBE-D3(BJ) 3.8, CCSD(T) 4.3 (on 98). Between like-charged cases that differ only in the ion or the ligand, the 1583 changes were off by 91% of their measured mean size, and 87% of the 1256 of a power of ten or more had the right sign. Within one oxidation state, the 564 changes were off by 118% of their measured mean size, and 85% of the 363 of a power of ten or more had the right sign. The check of ωB97M-V, whose marks were 2 powers of ten, 50% and 85%, was missed. For the 51 with this case's charges, the mean error was −1.4, with a standard deviation of 3.9. For the 4 with this ligand, the mean error was −2.4. Too few have this ion to give an error for those.", "pKa": {"ωB97M-V": 0.8, "PBE0-D3(BJ)": 3.5, "r²SCAN-D4": 2.5, "LC-ωPBE-D3(BJ)": 3.5}, "agreement": "The 4 methods agree in sign, and span 2.7. They share the structures and the model of the water, whose errors aren't in that spread.", "in_another_continuum": {"ωB97M-V in C-PCM": 0.3}}], "free_energy's_parts_kJ_per_mol": {"ωB97M-V energy in a vacuum": 1313.4, "ωB97M-V SMD solvation": -149.2, "the protons' cited hydration": -1112.5, "B3LYP-D4 nuclear motion, with spin and symmetry": -46.9, "total with no outer waters": 4.7, "ωB97M-V change to the model with outer waters": 16.2, "total with 12 outer waters": 20.9}, "species": [{"species": "[WOCl(OH)₂(H₂O)₂]", "spin": "doublet", "spins_tried": ["doublet"], "ωB97M-V_⟨S²⟩": 0.755, "coordination_number": 6, "shape": "distorted octahedral", "opposite_each_other": ["Cl and OH", "H₂O and O", "H₂O and OH"], "bonds_to_the_centre": [{"donor": "Cl", "B3LYP-D4_lengths_Å": [2.437], "ωB97M-V_bond_orders": [0.58]}, {"donor": "O", "B3LYP-D4_lengths_Å": [1.719], "ωB97M-V_bond_orders": [1.8]}, {"donor": "OH", "B3LYP-D4_lengths_Å": [1.945, 1.954], "ωB97M-V_bond_orders": [0.79, 0.74]}, {"donor": "H₂O", "B3LYP-D4_lengths_Å": [2.19, 2.371], "ωB97M-V_bond_orders": [0.32, 0.2]}], "ωB97M-V_charges_e": {"W": 1.8, "Cl": -0.56, "H₂O, on average": 0.17, "OH, on average": -0.45, "O": -0.67}, "ωB97M-V_spin_on_the_centre": 0.96, "most_positive_proton": {"on": "O", "ωB97M-V_charge_e": 0.448, "B3LYP-D4_bond_length_Å": 0.974}, "ωB97M-V_levels_eV": {"highest filled": -8.158, "lowest empty": 0.315}, "ωB97M-V_dipole_D": 11.79, "ωB97M-V_SMD_solvation_energy_kJ_per_mol": -150.1, "B3LYP-D4_zero_point_energy_kJ_per_mol": 209.3, "symmetry_number": 0.5, "searched": {"relaxations by the learned potential": 132, "constitutions ranked by DFT": 8, "forms that DFT began to relax": 7}, "other_forms": [{"form": "[WOCl(OH)₂(H₂O)]", "spin": "doublet", "shape": "square pyramidal", "donors": {"Cl": 1, "OH": 2, "O": 1, "H₂O": 1}, "free_energy_above_it_with_no_outer_waters_kJ_per_mol": {"ωB97M-V": 8.3, "PBE0-D3(BJ)": 2.3, "r²SCAN-D4": 7.4, "LC-ωPBE-D3(BJ)": 5.9}}], "B3LYP-D4_harmonic_wavenumbers_cm⁻¹": "97 123 133 147 156 173 179 188 213 249 256 271 293 303 343 361 386 430 571 575 614 687 764 793 955 1564 1590 3718 3742 3753 3759 3789 3821", "B3LYP-D4_atoms_Å": "W 0.000 0.000 0.000; Cl -2.197 -1.037 -0.189; O -0.263 -0.215 -2.346; O 0.942 -1.940 -0.384; O -0.777 1.770 -0.221; O 0.196 -0.139 1.702; O 1.697 0.722 -0.646; H 0.577 -0.244 -2.835; H -0.808 -0.935 -2.704; H 1.793 -1.932 -0.858; H 0.430 -2.688 -0.738; H -1.745 1.827 -0.174; H 1.727 1.682 -0.790", "its_clusters_with_outer_waters": [{"hydrogen_bonds_given_to_the_outer_waters": 5, "hydrogen_bonds_taken_from_them": 3, "ωB97M-V_charge_on_them_e": 0.19, "B3LYP-D4_bonds_to_the_centre_Å": {"Cl": [2.468], "O": [1.72], "OH": [1.956, 1.957], "H₂O": [2.12, 2.401]}, "ωB97M-V_chemical_potential_less_that_with_no_outer_waters_kJ_per_mol": -9.2}], "the_first_cluster's_B3LYP-D4_atoms_Å": "W 0.000 0.000 0.000; Cl -2.098 -1.296 -0.100; O -0.529 0.001 -2.342; O 1.066 -1.696 -0.695; O -0.995 1.684 -0.032; O 0.315 -0.254 1.672; O 1.564 0.987 -0.637; H 0.255 0.222 -2.890; H -0.866 -0.842 -2.687; H 2.020 -1.611 -1.018; H 0.599 -2.414 -1.211; H -1.981 1.643 0.043; H 1.635 1.959 -0.473; O 2.041 0.865 -3.219; H 2.558 0.094 -3.493; H 1.980 0.829 -2.220; O -0.376 -3.541 -1.939; H -1.261 -3.263 -1.645; H -0.399 -3.461 -2.906; O 0.437 2.834 -4.310; H -0.125 2.455 -5.002; H 1.027 2.099 -4.032; O 3.898 2.818 -2.445; H 4.417 3.321 -3.091; H 3.287 2.250 -2.964; O -3.741 3.125 -2.380; H -2.760 3.274 -2.371; H -3.911 2.600 -3.176; O 2.276 3.605 -0.326; H 2.883 3.515 -1.092; H 1.644 4.332 -0.545; O -1.048 3.476 -2.083; H -0.919 2.783 -1.386; H -0.521 3.190 -2.869; O 0.364 5.482 -0.917; H 0.625 6.133 -1.585; H -0.204 4.827 -1.399; O 4.889 0.742 -0.869; H 5.849 0.657 -0.964; H 4.640 1.508 -1.436; O 2.881 2.662 2.199; H 3.507 3.273 2.613; H 2.701 3.052 1.313; O -3.758 1.665 -0.045; H -3.848 2.134 -0.911; H -3.906 0.728 -0.247; O 3.567 -1.577 -1.460; H 3.672 -1.736 -2.410; H 4.038 -0.721 -1.282"}, {"species": "[WOCl(OH)₃(H₂O)]⁻", "spin": "doublet", "spins_tried": ["doublet"], "ωB97M-V_⟨S²⟩": 0.754, "coordination_number": 6, "shape": "distorted octahedral", "opposite_each_other": ["Cl and OH", "H₂O and O", "OH and OH"], "bonds_to_the_centre": [{"donor": "Cl", "B3LYP-D4_lengths_Å": [2.464], "ωB97M-V_bond_orders": [0.54]}, {"donor": "O", "B3LYP-D4_lengths_Å": [1.73], "ωB97M-V_bond_orders": [1.73]}, {"donor": "OH", "B3LYP-D4_lengths_Å": [1.975, 1.998, 1.998], "ωB97M-V_bond_orders": [0.7, 0.66, 0.66]}, {"donor": "H₂O", "B3LYP-D4_lengths_Å": [2.495], "ωB97M-V_bond_orders": [0.15]}], "ωB97M-V_charges_e": {"W": 1.8, "Cl": -0.6, "OH, on average": -0.52, "O": -0.73, "H₂O": 0.09}, "ωB97M-V_spin_on_the_centre": 0.96, "most_positive_proton": {"on": "O", "ωB97M-V_charge_e": 0.422, "B3LYP-D4_bond_length_Å": 0.971}, "ωB97M-V_levels_eV": {"highest filled": -7.505, "lowest empty": 0.738}, "ωB97M-V_dipole_D": 7.55, "ωB97M-V_SMD_solvation_energy_kJ_per_mol": -299.3, "B3LYP-D4_zero_point_energy_kJ_per_mol": 177.4, "symmetry_number": 1, "searched": {"relaxations by the learned potential": 264, "constitutions ranked by DFT": 14, "forms that DFT began to relax": 14}, "other_forms": [{"form": "[WOCl(OH)₃]⁻", "spin": "doublet", "shape": "trigonal bipyramidal", "donors": {"Cl": 1, "OH": 3, "O": 1}, "free_energy_above_it_with_no_outer_waters_kJ_per_mol": {"ωB97M-V": -8.2, "PBE0-D3(BJ)": -14.5, "r²SCAN-D4": -9.6, "LC-ωPBE-D3(BJ)": -10.6}}], "B3LYP-D4_harmonic_wavenumbers_cm⁻¹": "106 123 125 139 160 178 202 217 236 260 264 274 318 333 362 455 518 535 540 587 756 775 798 931 1571 3756 3758 3773 3776 3834", "B3LYP-D4_atoms_Å": "W 0.000 0.000 0.000; Cl -0.412 0.469 2.384; O 1.954 -0.168 0.380; O 0.525 0.289 -1.882; O -0.560 -1.636 0.000; O 0.781 2.365 0.153; O -1.627 1.060 -0.469; H 2.195 -0.146 1.318; H 1.454 0.079 -2.065; H 0.097 2.981 0.463; H 1.523 2.480 0.769; H -2.159 1.351 0.287", "forms_compared_with_outer_waters": {"about": "Each is from its own search, and as DFT left it. Their free energies are by ωB97M-V and the learned potential's vibrations, and are unsure by about 10 kJ/mol. ", "forms": [{"form": "[WOCl(OH)₃(H₂O)]⁻", "spin": "doublet", "shape": "octahedral", "donors": {"Cl": 1, "OH": 3, "O": 1, "H₂O": 1}, "free_energy_kJ_per_mol": 0}, {"form": "[WOCl(OH)₃]⁻", "spin": "doublet", "shape": "trigonal bipyramidal", "donors": {"Cl": 1, "OH": 3, "O": 1}, "free_energy_kJ_per_mol": 2}]}, "its_clusters_with_outer_waters": [{"hydrogen_bonds_given_to_the_outer_waters": 4, "hydrogen_bonds_taken_from_them": 8, "ωB97M-V_charge_on_them_e": -0.21, "B3LYP-D4_bonds_to_the_centre_Å": {"Cl": [2.502], "O": [1.735], "OH": [1.972, 1.987, 2.015], "H₂O": [2.36]}, "ωB97M-V_chemical_potential_less_that_with_no_outer_waters_kJ_per_mol": -0.1}], "the_first_cluster's_B3LYP-D4_atoms_Å": "W 0.000 0.000 0.000; Cl -0.729 -0.072 2.392; O 1.814 -0.640 0.597; O 0.756 0.547 -1.738; O -0.740 -1.519 -0.393; O 1.043 1.970 0.775; O -1.458 1.276 -0.439; H 1.905 -0.805 1.548; H 1.714 0.385 -1.917; H 0.495 2.800 0.883; H 1.498 1.841 1.646; H -2.218 1.417 0.169; O -0.375 4.215 1.081; H -0.820 4.182 0.201; H -1.028 3.874 1.730; O -3.772 2.072 0.952; H -3.295 2.441 1.724; H -3.915 2.838 0.351; O -1.981 -3.501 1.125; H -1.545 -2.808 0.583; H -1.966 -3.143 2.026; O 3.461 0.557 -2.353; H 3.506 1.388 -1.831; H 3.814 -0.146 -1.760; O 2.141 1.462 3.212; H 1.399 0.923 3.537; H 2.164 2.231 3.803; O -0.814 -0.055 -3.902; H -0.238 0.167 -3.131; H -0.556 0.579 -4.587; O 3.062 2.915 -0.899; H 2.393 2.589 -0.250; H 3.688 3.448 -0.388; O -1.379 3.724 -1.444; H -1.408 2.772 -1.137; H -0.586 3.741 -2.026; O -1.972 2.866 2.935; H -1.532 1.991 2.934; H -2.106 3.091 3.868; O -4.025 4.183 -0.894; H -3.089 4.163 -1.201; H -4.133 5.050 -0.474; O 0.955 3.111 -2.819; H 0.779 2.193 -2.507; H 1.733 3.358 -2.283; O 4.032 -1.502 -0.608; H 3.212 -1.211 -0.119; H 4.762 -1.361 0.013"}], "run_times": ["a search by a learned potential (OrbMol-v2, with a cheap continuum), with single points and forces by B3LYP-D4 in C-PCM water in PySCF, 2 runs (12 to 13 atoms): 182 to 190 s each on 8 vCPUs (AMD EPYC).", "relaxation of the likeliest forms by B3LYP-D4 in C-PCM water, in PySCF, 3 runs (12 to 15 atoms): 348 to 586 s each on 8 vCPUs (AMD EPYC).", "a search by a learned potential (OrbMol-v2, with a cheap continuum), with single points by B3LYP-D4 in C-PCM water in PySCF (3 atoms): 18 s on 8 vCPUs (AMD EPYC).", "relaxation of the likeliest forms by B3LYP-D4 in C-PCM water, in PySCF (3 atoms): 17 s on 4 vCPUs (AMD EPYC).", "vibrations by B3LYP-D4 in C-PCM water, in PySCF, 2 runs (3 to 9 atoms): 5 to 309 s each on 4 vCPUs (AMD EPYC).", "def2-TZVPD single points in PySCF, in four functionals in SMD water, and in ωB97M-V also in C-PCM and a vacuum, 9 runs (3 to 13 atoms): 11 to 476 s each on 4 vCPUs (AMD EPYC, Intel Xeon).", "vibrations by B3LYP-D4 in C-PCM water, in PySCF, 3 runs (10 to 13 atoms): 108 to 195 s each on 16 vCPUs (AMD EPYC).", "a search of outer waters by a learned potential (OrbMol-v2, with a cheap continuum), 3 runs (45 to 49 atoms): 529 to 836 s each on 32 vCPUs (AMD EPYC, Intel Xeon).", "relaxation with outer waters by B3LYP-D4 in C-PCM water, in PySCF, 6 runs (45 to 49 atoms): 652 to 1,337 s each on 16 vCPUs (AMD EPYC, Intel Xeon).", "a search of outer waters by a learned potential (OrbMol-v2, with a cheap continuum), with a closed-shell stand-in for the centre, 3 runs (45 to 49 atoms): 1,089 to 1,448 s each on 32 vCPUs (AMD EPYC).", "vibrations with outer waters by B3LYP-D4 in C-PCM water, in PySCF, 6 runs (48 to 49 atoms): 1,403 to 1,989 s each on 32 vCPUs (AMD EPYC, Intel Xeon).", "def2-TZVPD single points in PySCF, in three functionals in SMD water, 3 runs (45 to 49 atoms): 1,030 to 1,445 s each on 16 vCPUs (AMD EPYC, Intel Xeon).", "a search by a learned potential (OrbMol-v2, with a cheap continuum and a closed-shell stand-in for the centre), with single points and forces by B3LYP-D4 in C-PCM water in PySCF (15 atoms): 270 s on 8 vCPUs (AMD EPYC)."]}